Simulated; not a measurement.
{"formula": "CsMnSbS3", "space_group": "Cmcm", "property": "relaxed structure and formation energy", "method": {"name": "r²SCAN+rVV10", "program": "dft"}, "notes": ["A learned potential took the relaxation's first steps, and DFT finished it. No distortion of lower symmetry was looked for, except any that an order of spins or orbitals brings, so the crystal may be unstable against one.", "The values with spin–orbit coupling rest on a further run, with no atom moved and the spins started along c. All the others leave it out.", "The hull is built from a list of measured and predicted phases of these elements, in the same method. Most of those were relaxed by a learned potential and then loosely by DFT, which in a few left the potential's cell as it was.", "In our tests the cohesive energies of 22 transition metals missed by 0.4 eV per atom on average, and a compound carries its elements' errors in proportion.", "A label such as S1 counts that element's sites, in the structure's order.", "Our list of phases has no other structure of this formula, so none was compared.", "Its gap is called direct or indirect in the zone of the magnetic cell, which is twice as large as the crystal's primitive cell and folds its bands.", "Without a U, the gap in r²SCAN+rVV10 of a compound with moments on an open d shell can be several times too narrow.", "r²SCAN+rVV10 can choose the wrong magnetic order, or give one to a crystal that really has none."], "values": {"formation_energy_eV_per_atom": -0.902, "energy_above_hull_meV_per_atom": 65, "cohesive_energy_eV_per_atom": 3.61, "band_gap_eV": 0.54, "gap_is_direct": false, "least_direct_gap_eV": 0.59, "density_g_per_cm3": 4.11, "volume_Å3_per_atom": 27.32, "magnetic_order": "antiferromagnetic", "kind_of_order_is_decided_in_this_method": true, "net_moment_μB_per_formula_unit": 0.0, "formation_energy_with_spin_orbit_eV_per_atom": -0.897, "band_gap_with_spin_orbit_eV": 0.51, "dimensions_of_bonding": 3, "is_polar": false, "nearest_neighbours_Å": {"Mn–S": 2.37, "Sb–S": 2.76, "Cs–S": 3.52}, "neighbours": {"Cs": "8 S (2 at 3.52, 4 at 3.65 and 2 at 3.72 Å)", "Mn": "4 S (2 at 2.37 and 2 at 2.43 Å) [MnS₄ tetrahedron, angles 106 to 122°]", "Sb": "6 S (2 at 2.76 and 4 at 2.78 Å) [SbS₆ octahedron]", "S1": "2 Mn at 2.43 Å (112° apart), 2 Sb at 2.76 Å and 2 Cs at 3.52 Å", "S2": "1 Mn at 2.37 Å, 2 Sb at 2.78 Å and 3 Cs (2 at 3.65 and 1 at 3.72 Å)"}, "shortest_distances_of_other_pairs_Å": {"Mn–Sb": 3.41, "Cs–Mn": 3.92}, "lowest_mixture_of_other_formulas": [{"formula": "Cs2Sb4S7", "space_group": "P2_1/c", "share_of_atoms": 0.542, "formation_energy_eV_per_atom": -0.687, "structure_is_from": "the Materials Project"}, {"formula": "Cs2Mn3S4", "space_group": "Ibam", "share_of_atoms": 0.375, "formation_energy_eV_per_atom": -1.342, "structure_is_from": "the Materials Project"}, {"formula": "MnS", "space_group": "F-43m", "share_of_atoms": 0.083, "formation_energy_eV_per_atom": -1.103, "structure_is_from": "the Materials Project"}], "energy_above_that_mixture_meV_per_atom": 65}, "structure": {"cell": {"a": 4.023, "b": 15.233, "c": 10.7}, "sites": [["Cs", "4c", 0, 0.2651, 0.25], ["Mn", "4c", 0, 0.5441, 0.25], ["Sb", "4a", 0, 0, 0], ["S", "4c", 0, 0.9549, 0.25], ["S", "8f", 0, 0.3808, 0.5558]], "relaxed_in": "r²SCAN+rVV10", "before_relaxation": {"source": "a calculated one from the Open Quantum Materials Database", "space_group": "Cmcm", "cell": {"a": 4.094, "b": 15.548, "c": 10.745}, "sites": [["Cs", "4c", 0, 0.262, 0.25], ["Mn", "4c", 0, 0.5396, 0.25], ["Sb", "4a", 0, 0, 0], ["S", "4c", 0, 0.9513, 0.25], ["S", "8f", 0, 0.3851, 0.5597]]}}, "notes_on_the_results": {"notes": ["Through its 4 S, Mn shares edges with 4 Sb, and corners with 2 Mn (Mn–S–Mn 112°). Through its 6 S, Sb shares edges with 4 Mn and 2 Sb, and corners with 2 Sb (Sb–S–Sb 151°). That count leaves out Cs.", "The formation energy is relative to bcc Cs, antiferromagnetic δ-Mn (lower in r²SCAN+rVV10 than its usual form), rhombohedral Sb and orthorhombic S₈.", "The MnS in the mixture lies 13 meV per atom below its usual form, which is in space group Fm-3m (COD 9008675)."], "on_the_method": {"known_error": "On compounds with a large volume per atom in our tests, it missed measured formation enthalpies by 0.06 eV per atom and volumes by 1.7% on average. Its competing phases and elements may have used any of our builds. Put on one zero, their energies agreed within 0.13 meV per atom in nine of ten, but about one magnetic run in fifty ended in another state."}}, "run_times": {"relaxation_and_ground_state": ["The learned potential PET-OMat, first guess at the structure, which DFT may not use (12 atoms): 10 s on 4 vCPUs (AMD EPYC).", "r²SCAN+rVV10 single point, 4 runs (12 atoms, 48 k-points, spin-polarised): from 13 s to 21 s (both of those: light settings) on 4 vCPUs (Intel Xeon), summing to 72 s.", "r²SCAN+rVV10 single point, 10 runs (spin-polarised): from 8 s to 42 s (both of those: 24 atoms, 24 k-points, light settings) on 16 vCPUs (Intel Xeon), summing to 2.9 min.", "r²SCAN+rVV10 relaxation, 2 runs (spin-polarised): 23 s (12 atoms, 81 k-points, 6 steps) and 33 s (24 atoms, 36 k-points, 5 steps) on 16 vCPUs (Intel Xeon).", "r²SCAN+rVV10 single point with band energies, 3 runs (24 atoms, spin-polarised): from 28 s (20 k-points, bands at 11 k-points) to 82 s (60 k-points, bands at 87 k-points) on 16 vCPUs (Intel Xeon), summing to 2.7 min.", "r²SCAN+rVV10+SOC single point with band energies (24 atoms, 20 k-points, bands at 11 k-points): 29 s on 16 vCPUs (AMD EPYC).", "Together these used 2.0 vCPU-hours."]}}